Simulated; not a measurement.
{"formula": "Tl2TiI4Cl2", "space_group": "C2/m", "property": "refractive index and optical absorption", "method": {"name": "r²SCAN+rVV10 by independent particles, moved to HSE06's gap, without excitons, local fields, phonons or spin–orbit coupling", "program": "dft", "known_error": "In our tests on 54 crystals with direct gaps over 1.2 eV, it missed the refractive index measured below the gap by 3% on average, while Abbe numbers were about a quarter too high, and absorption near the edge was often only half the measured."}, "notes": ["Local fields would lower the index and the absorption most for light polarised perpendicular to its layers. In our tests on four layered semiconductors, that index less the one within the layers was 0.2 to 0.6 too high, so a large birefringence may be half the real one, and a small one many times too small or of the wrong sign. If p, d or f levels of Tl and I form a band edge, spin–orbit coupling mixes them, which can brighten a weak or forbidden transition, though not one that parity forbids, and can shrink the spread between polarisations.", "The onsets share the error of HSE06's gap. We have no test on such crystals, and in our tests on other compounds of early transition metals HSE06 was usually wider than the measured gap, mostly an edge of absorption, by 0.4 to 1.0 eV.", "In our tests on five halides of Tl or Pb, HSE06's gap with the coupling was 0.4 to 1.0 eV narrower than the measured one.", "Coordinates of k are in the reciprocal axes of the conventional cell."], "caution": "Some of these results are doubtful; see the notes after them.", "values": {"refractive_index_at_long_wavelengths": 2.5, "electronic_permittivity": 6.25, "refractive_index_at_589_nm": 3.17, "refractive_index_at_589_nm_by_polarisation": {"at 34° from a": 2.84, "at 42° from c": 3.13, "along b": 3.5}, "birefringence_at_long_wavelengths": 0.115, "birefringence_at_589_nm": 0.652, "abbe_number": null, "onset_of_direct_absorption_at_1_per_μm_eV": 2.05, "onset_above_band_gap_eV": 0.31, "onset_of_direct_absorption_at_10_per_μm_eV": 2.24, "direct_absorption_at_589_nm_per_μm": 2.0, "efficiency_of_an_ideal_solar_cell_0.5_μm_thick_by_direct_absorption_percent": 18.4}, "structure": {"cell": {"a": 12.33, "b": 7.927, "c": 6.187, "beta": 98.03}, "sites": [["Tl", "4i", 0.3497, 0, 0.1865], ["Ti", "2a", 0, 0, 0], ["I", "8j", 0.1111, 0.2483, 0.2612], ["Cl", "4i", 0.1366, 0, 0.7871]], "relaxed_in": "r²SCAN+rVV10", "starting_structure": "a calculated one from the Alexandria database"}, "ground_state": {"method": "r²SCAN+rVV10", "program": "dft", "energy_above_hull_meV_per_atom": 16, "magnetic_order": "none"}, "notes_on_the_results": {"notes": ["Every transition is moved up by 0.73 eV, which makes the least direct gap 1.89 eV, as in HSE06. The band gap in HSE06 is 1.74 eV, and without phonons nothing is absorbed between the two.", "The transition across r²SCAN+rVV10's least direct gap, at the zone-boundary point k = (0, 0, 0.5), is forbidden or nearly so: its Kane energy 2|p|²/m is under 0.01 eV. The first transition at that point whose mean Kane energy is 1 eV or more lies 2.51 eV higher.", "Some polarisation reaches 1 per μm at 2.01 eV, and at 2.24 eV all of them do, a spread of 0.23 eV. The first polarisation lies along b and the last at 22° from a, 90° apart.", "Up to 9 eV, the mean ε₂, smoothed by 0.1 eV, has peaks of 5.5 at 2.5 eV, 4.7 at 3.8 eV and 7.8 at 5.6 eV.", "Light of 589 nm lies above the direct gap, so the index there is the real part of a complex one, which we haven't tested and which can change fast with the wavelength. The mean index doesn't rise from 656 nm to 486, where it is 2.88 and 2.87, so it has no Abbe number.", "Sunlight (AM1.5G) offers 21.4 mA/cm² above the band gap of 1.74 eV, of which a film 500 nm thick on a mirror, with no reflection at its front, absorbs 14.0 by direct transitions. With only the radiative loss of a perfect absorber with that gap, a film's efficiency would be 18.4%.", "Spin–orbit coupling, which is left out, narrows the least direct gap by 0.09 eV, and may move the onsets by as much.", "The remaining notes are on the crystal's structure and ground state.", "At its size, the gap in r²SCAN+rVV10 is typically 20 to 40% too narrow, by our tests, and can be under half the real one."]}, "run_times": {"this_property": ["HSE06 single point with band energies (9 atoms, 50 k-points, bands at 6 k-points): 29 s on 16 vCPUs (Intel Xeon).", "r²SCAN+rVV10 single point with independent-particle optics (9 atoms, 60 k-points, 117 bands, k·p interpolation between the k-points): 97 s on 4 vCPUs (Intel Xeon).", "r²SCAN+rVV10 single point with independent-particle optics (9 atoms, 60 k-points, 1 k-point for the optics, 21 empty bands): 18 s on 4 vCPUs (AMD EPYC).", "Together these used 15 vCPU-minutes."]}}